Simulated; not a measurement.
{"formula": "NaCHN4·H2O", "space_group": "Pmma", "property": "lattice thermal conductivity", "of": {"temperature_K": 300}, "method": {"name": "the phonons' Boltzmann equation with three-phonon, four-phonon and isotope scattering, and wave-like tunnelling between branches, on forces from r²SCAN+rVV10", "program": "The DFT code, phono3py 4.13 and FourPhonon 1.3, with our own scripts for the force constants", "known_error": "In our tests near 300 K, some in PBEsol, crystals that were too anharmonic for this method or had imaginary modes came out at 0.3 to 4 times the measured value."}, "notes": ["An element's sites are numbered in the order in which the structure lists them.", "Wavevectors q are in the reciprocal axes of the conventional cell.", "The remaining notes are on the crystal's structure and ground state.", "The gap in r²SCAN+rVV10 is typically 20 to 30% too narrow, by our tests."], "caution": "Some of these results are doubtful; see the notes after them.", "values": {"conductivity_W_per_m_K": null}, "structure": {"cell": {"a": 6.236, "b": 5.798, "c": 5.548}, "sites": [["Na", "2a", 0, 0, 0], ["C", "2f", 0.25, 0.5, 0.006], ["O", "2e", 0.25, 0, 0.6819], ["N", "4k", 0.25, 0.31, 0.1411], ["N", "4k", 0.25, 0.3877, 0.3692], ["H", "2f", 0.25, 0.5, 0.8111], ["H", "4k", 0.25, 0.1356, 0.5757]], "relaxed_in": "r²SCAN+rVV10", "starting_structure": "a measured one from the Crystallography Open Database"}, "ground_state": {"method": "r²SCAN+rVV10", "program": "dft", "energy_above_hull_meV_per_atom": 197, "magnetic_order": "none"}, "notes_on_the_results": {"notes": ["The conductivity isn't settled, since the calculation gives its phonons a mean width of 23.6% of their frequencies, counting none as over 100%, which is too wide for the method, whose limit is 8%. That width may be the method's error, since the crystal has stiff bonds, with phonons up to 3451 cm⁻¹, and where such bonds swing, as in a molecular ion, this method can overstate four-phonon scattering. Without four-phonon scattering, whose calculated rates are unsure once they are so high, the mean width would be 2.6%. The fitted force constants give no imaginary phonon.", "Much of the heat would pass by tunnelling between modes, which this method overestimates in a crystal of weakly bound layers, chains or molecules. The solution itself came to 1.44 W/(m K), as a mean over directions. That and the figures below may be far off, and count as no values. In our tests, crystals that were too anharmonic mostly came out at 0.4 to 0.9 times their measured conductivities, but CuI at 4 times. The force constants were fitted to the forces in 70 randomly displaced supercells, with Born charges found by perturbation theory with r²SCAN.", "By direction, the solution came to 0.70 W/(m K) along a, 1.86 along b and 1.75 along c. The lowest isn't settled, since much of it is tunnelling between modes, which this method overestimates across weakly bound layers or chains.", "The heat capacity is 1.99 MJ/(m³ K). In displacements as large as classical thermal motion's, the cubic forces are 13% of the harmonic ones. The strongest bonds set that figure, which says little of a loosely held atom. Over all the modes, most of which carry little heat, the phonons' widths are on average 23.6% of their frequencies, and would be 2.6% without four-phonon scattering. Four-phonon collisions make 62% of the scattering of those that carry the heat.", "Half of the heat is carried by phonons below 53 cm⁻¹, and nine tenths below 146, in a spectrum that reaches 3451 and whose widest gap runs from 1688 to 3222. Half is carried by free paths of over 4.1 nm, in modes that hold 1.2% of the heat capacity. Half is carried by phonons that are faster than 2.7 km/s, and half by those that live longer than 1.5 ps. These medians follow whichever modes still carry the heat, so more scattering can raise them.", "By frequency, in steps of 20 cm⁻¹ from zero, the shares of the heat are 5, 28, 22, 13, 12, 7, 3, 2, 1 and 3%, with 5% above 200. By branch, counted from the lowest at each wavevector, the first 6 carry 28, 24, 16, 5, 6 and 3%, and the other 54 together 17%.", "These are the 8 modes with the largest shares of the heat on this mesh of 343 wavevectors, each with its number of equivalent wavevectors, its frequency, speed and lifetime, and their joint share: branch 3 at q = (1/7, 0, 1/7), ×4, 50 cm⁻¹, 4.9 km/s, 3.3 ps, 5.2%; branch 2 at q = (0, 1/7, 1/7), ×4, 39 cm⁻¹, 3.1 km/s, 6.5 ps, 4.2%; branch 2 at q = (0, 1/7, 0), ×2, 28 cm⁻¹, 3.6 km/s, 7.5 ps, 3.7%; branch 1 at q = (1/7, 1/7, 0), ×4, 30 cm⁻¹, 3.4 km/s, 4.8 ps, 3.6%; branch 2 at q = (0, 0, 1/7), ×2, 26 cm⁻¹, 2.9 km/s, 8.3 ps, 2.9%; branch 1 at q = (1/7, 1/7, 1/7), ×8, 37 cm⁻¹, 3.1 km/s, 2.3 ps, 2.6%; branch 2 at q = (1/7, 0, 1/7), ×4, 33 cm⁻¹, 3.5 km/s, 3.0 ps, 2.4%; branch 1 at q = (1/7, 0, 0), ×2, 10 cm⁻¹, 1.4 km/s, 32 ps, 2.1%. The modes nearest Γ also stand for the longer waves that the mesh misses, so their shares, and those of the lowest frequencies, depend on the mesh. The four-phonon rates are sampled at random, so the lifetime and share of a mode that is scattered mostly that way can be far off.", "It would be 152% higher without four-phonon scattering, the same with one isotope of each element, and the same by relaxation times, which treat every collision as resisting the flow. The rise without four-phonon scattering is more than those collisions' share suggests, partly since it rests on modes with little other scattering, which are sampled coarsely. Tunnelling between modes gives 60% of it, or 0.86 W/(m K), which is left out of the shares of the heat above. Our own correction for the longest sound waves, which phono3py's mesh samples poorly, gives 6% of the conductivity. In grains of 100 nm, whose walls scatter every phonon, it is 1.39 W/(m K), or 97% as much. That includes 0.86 W/(m K) of tunnelling, which was calculated again with the walls' scattering added to the modes' widths. Of the heat in those grains, tunnelling aside, half is carried below 59 cm⁻¹ and nine tenths below 154, and the lowest three branches carry 66%. Tunnelling isn't calculated again for the mean values without four-phonon scattering and with one isotope of each element, but is held at 0.86 W/(m K).", "By the fitted force constants, the lowest optical mode at Γ is 65 cm⁻¹, moving the atoms mostly along a, with 60% of its kinetic energy on N (55% on N2) and 27% on C; and the lowest mode of the waves that double the cell, at q = (0, 0, 1/2), is 22 cm⁻¹, moving the atoms mostly along a, with 26% of its kinetic energy on C, 24% on N (24% on N1), 22% on Na and 21% on O. Under 40 cm⁻¹ the fit can be off by tens of cm⁻¹, and can hide a weak instability. A mode can be low because its atoms are heavy, so these shares needn't show which atom is held most loosely.", "At 300 K its phonons are strongly damped. Heat then also shifts their frequencies, which is left out, and can change the value by a third or more. The widths and the four-phonon share may be too high, and the conductivity too low, since the crystal has stiff bonds, with phonons up to 3451 cm⁻¹, and where such bonds swing, as in a molecular ion, this method can overstate four-phonon scattering. Hydrogen's zero-point motion is large, and its effect on the force constants is left out. In our test, r²SCAN gave LiH 1.5 times its measured conductivity, and NaH 3 times a pressed pellet's.", "Its harmonic spectrum, by frozen waves, leaves it unsettled whether any mode is imaginary. The lowest came out at 17i cm⁻¹ at q = (0, 0, 1/2).", "The remaining notes are on the crystal's structure and ground state.", "Its volume ends 6% smaller than in the measured structure from which it began. The calculation leaves out thermal and zero-point expansion."]}, "run_times": {"this_property": ["Drawing of randomly displaced supercells: 3 s on 4 vCPUs (AMD EPYC).", "r²SCAN+rVV10 single point, 70 runs: from 5 s (100 atoms, 4 k-points) to 11 s (100 atoms, 9 k-points) on 16 vCPUs (AMD EPYC), summing to 9.1 min.", "r²SCAN+rVV10 single point, 4 runs (60 atoms, 4 k-points): 9 to 13 s each on 4 vCPUs (AMD EPYC), summing to 45 s.", "r²SCAN DFPT permittivity and Born charges with their ground state (20 atoms, 48 k-points, further k-points of its own for the field's response): 10 s on 16 vCPUs (AMD EPYC).", "phono3py and FourPhonon, phonon Boltzmann transport with three-phonon scattering and randomly sampled four-phonon processes, after a fit of force constants to given forces (20 atoms, 343 three-phonon q-points): 3.1 min on 16 vCPUs (AMD EPYC).", "Together these used 3.3 vCPU-hours."]}}